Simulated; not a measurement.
{"formula": "Sr2CrTiO6", "space_group": "C2/m", "property": "band gap", "method": {"name": "HSE06, without phonons or spin–orbit coupling", "program": "dft", "known_error": "In our tests on 44 magnetic insulators of 3d metals, HSE06 missed the measured gap, mostly an edge of absorption, by 0.7 eV on average, and was usually too wide."}, "notes": ["Whether the gap is direct is judged in the zone of the magnetic cell, which is twice as large as the crystal's primitive cell and folds its bands.", "HSE06 can hold up moments and open a false gap in a compound that is really a metal, as many with one d electron or a mixed valence are.", "The remaining notes are on the crystal's structure and ground state.", "r²SCAN+U can choose the wrong magnetic order, or give one to a crystal that really has none.", "With a U, an order of the d orbitals can distort a crystal far more than it really does."], "caution": "The crystal's structure or ground state is in some doubt; see the notes after the results.", "structure": {"cell": {"a": 9.513, "b": 5.437, "c": 5.437, "beta": 124.81}, "sites": [["Sr", "4i", 0.2499, 0, 0.7499], ["Cr", "2a", 0, 0, 0], ["Ti", "2d", 0, 0.5, 0.5], ["O", "4i", 0.2514, 0, 0.2467], ["O", "8j", 0.0025, 0.2453, 0.2478]], "relaxed_in": "r²SCAN+U (U = 1 eV on Cr and 1.4 eV on Ti)", "starting_structure": "a calculated one from the Alexandria database"}, "values": {"band_gap_eV": 1.5, "gap_type": "direct", "least_direct_gap_eV": 1.5, "sizes_of_the_largest_moments_within_atomic_spheres_μB": {"Cr": 1.65}}, "ground_state": {"method": "r²SCAN+U", "program": "dft", "energy_above_hull_meV_per_atom": 16, "band_gap_eV": 0.16, "magnetic_order": "antiferromagnetic"}, "notes_on_the_results": {"notes": ["The remaining notes are on the crystal's structure and ground state.", "The crystal's structure is within 0.1 Å of space group Fm-3m.", "The crystal's relaxation began in space group Fm-3m with 10 atoms in the primitive cell, and didn't keep that symmetry.", "Against the structure on which the magnetic orders were first compared, the lowest one's relaxation strains the crystal by up to 1.1% and shifts atoms by up to 0.04 Å."]}, "run_times": {"this_property": ["HSE06 single point with band energies, 2 runs (20 atoms, 32 k-points, spin-polarised): 56 s (bands at 1 k-point) and 82 s (bands at 5 k-points) on 16 vCPUs (AMD EPYC)."]}}